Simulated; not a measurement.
{"formula": "Li2MnF5", "space_group": "C2/c", "property": "lattice thermal conductivity", "of": {"temperature_K": 300}, "method": {"name": "the phonons' Boltzmann equation with three-phonon, four-phonon and isotope scattering but none by spins, and wave-like tunnelling between branches, on forces from r²SCAN+U", "program": "The DFT code, phono3py 4.13 and FourPhonon 1.3, with our own scripts for the force constants", "known_error": "In our tests near 300 K, some in PBEsol, crystals that were too anharmonic for this method or had imaginary modes came out at 0.3 to 4 times the measured value."}, "notes": ["An element's sites are numbered in the order in which the structure lists them.", "Wavevectors q are in the reciprocal axes of the conventional cell.", "The remaining notes are on the crystal's structure and ground state.", "In our tests on five chlorides and bromides, the gap in r²SCAN with a U was up to 1.5 eV too narrow. We have tested no fluoride, whose gap may be several eV too narrow.", "r²SCAN+U can choose the wrong magnetic order, or give one to a crystal that really has none."], "caution": "Some of these results are doubtful; see the notes after them.", "structure": {"cell": {"a": 9.902, "b": 4.968, "c": 7.365, "beta": 112.19}, "sites": [["Li", "8f", 0.1334, 0.4908, 0.238], ["Mn", "4a", 0, 0, 0], ["F", "4e", 0, 0.7842, 0.25], ["F", "8f", 0.0852, 0.3123, 0.4531], ["F", "8f", 0.1804, 0.1485, 0.148]], "relaxed_in": "r²SCAN+U (U = 1.7 eV on Mn)", "starting_structure": "a measured one from the Crystallography Open Database"}, "values": {"conductivity_W_per_m_K": null}, "ground_state": {"method": "r²SCAN+U", "program": "dft", "energy_above_hull_meV_per_atom": 0, "magnetic_order": "antiferromagnetic"}, "notes_on_the_results": {"notes": ["The conductivity isn't settled, since at 300 K the calculated widths of its phonons are on average 9.4% of their frequencies, and we trust this perturbation theory only up to 8%. Without four-phonon scattering, whose calculated rates are unsure once they are so high, the mean width would be 5.1%. The fitted force constants give no imaginary phonon.", "The solution itself came to 1.81 W/(m K), as a mean over directions. That and the figures below may be far off, and count as no values. In our tests, crystals that were too anharmonic mostly came out at 0.4 to 0.9 times their measured conductivities, but CuI at 4 times. The force constants were fitted to the forces in 46 randomly displaced supercells, with Born charges found by perturbation theory with PBEsol+U, on the crystal as relaxed in that, with a U of 3.9 eV on Mn.", "By direction, the solution came to 1.80 W/(m K) along a, 1.88 along b and 1.76 along c.", "The forces are those of the antiferromagnetic state that was calculated, at 0 K. Its spins or orbitals then have less symmetry than the crystal, so the fit averages the force constants over their domains, and misses the harmonic forces by 0.5%. Heat that the spins carry is left out, and so is their scattering of phonons. That scattering would lower the lattice's part, above all where the spins are disordered. In our test at 300 K, MnF₂, MnO and MnTe, and NiO and Fe₂O₃ with a U, came out at 0.7 to 1.4 times their measured conductivities, but Cr₂O₃ at 3.4 times.", "The heat capacity is 3.24 MJ/(m³ K). In displacements as large as classical thermal motion's, the cubic forces are 21% of the harmonic ones. The strongest bonds set that figure, which says little of a loosely held atom. Over all the modes, most of which carry little heat, the phonons' widths are on average 9.4% of their frequencies, and would be 5.1% without four-phonon scattering. Four-phonon collisions make 25% of the scattering of those that carry the heat.", "Half of the heat is carried by phonons below 59 cm⁻¹, and nine tenths below 287, in a spectrum that reaches 683 and whose widest gap runs from 511 to 546. Half is carried by free paths of over 6.1 nm, in modes that hold 0.80% of the heat capacity. Half is carried by phonons that are faster than 2.6 km/s, and half by those that live longer than 1.9 ps. These medians follow whichever modes still carry the heat, so more scattering can raise them.", "By frequency, in steps of 50 cm⁻¹ from zero, the shares of the heat are 39, 34, 10, 3, 2, 3, 2, 1, 1 and 1%, with 4% above 500. By branch, counted from the lowest at each wavevector, the first 6 carry 33, 20, 19, 3, 3 and 1%, and the other 42 together 20%.", "These are the 8 modes with the largest shares of the heat on this mesh of 450 wavevectors, each with its number of equivalent wavevectors, its frequency, speed and lifetime, and their joint share: branch 1 at q = (1/5, 0, −1/5), ×2, 25 cm⁻¹, 3.2 km/s, 25 ps, 5.0%; branch 1 at q = (1/5, 0, 0), ×2, 16 cm⁻¹, 2.3 km/s, 44 ps, 3.4%; branch 3 at q = (0, 1/9, 0), ×2, 44 cm⁻¹, 5.8 km/s, 5.8 ps, 3.1%; branch 1 at q = (0, 0, 1/5), ×2, 28 cm⁻¹, 3.5 km/s, 11 ps, 2.8%; branch 1 at q = (0, 1/9, 0), ×2, 20 cm⁻¹, 2.7 km/s, 23 ps, 2.7%; branch 3 at q = (1/5, 1/9, 0), ×4, 56 cm⁻¹, 5.1 km/s, 3.5 ps, 2.6%; branch 3 at q = (1/5, 0, 0), ×2, 38 cm⁻¹, 5.0 km/s, 6.2 ps, 2.4%; branch 1 at q = (1/5, 1/9, −1/5), ×4, 32 cm⁻¹, 2.7 km/s, 8.5 ps, 2.0%. The modes nearest Γ also stand for the longer waves that the mesh misses, so their shares, and those of the lowest frequencies, depend on the mesh. The four-phonon rates are sampled at random, so the lifetime and share of a mode that is scattered mostly that way can be far off.", "It would be 26% higher without four-phonon scattering, the same with one isotope of each element, and the same by relaxation times, which treat every collision as resisting the flow. Tunnelling between modes gives 36% of it, or 0.66 W/(m K), which is left out of the shares of the heat above. Our own correction for the longest sound waves, which phono3py's mesh samples poorly, gives 10% of the conductivity. In grains of 100 nm, whose walls scatter every phonon, it is 1.65 W/(m K), or 91% as much. That includes 0.66 W/(m K) of tunnelling, which was calculated again with the walls' scattering added to the modes' widths. Of the heat in those grains, tunnelling aside, half is carried below 67 cm⁻¹ and nine tenths below 309, and the lowest three branches carry 68%. With tunnelling, the conductivity within such a grain is 1.54 W/(m K) along a, 1.75 along b and 1.66 along c. Tunnelling isn't calculated again for the mean values without four-phonon scattering and with one isotope of each element, but is held at 0.66 W/(m K).", "By the fitted force constants, the lowest optical mode at Γ is 100 cm⁻¹, moving the atoms mostly along a, with 57% of its kinetic energy on F (29% on F2 and 27% on F3) and 38% on Mn; and the lowest mode of the waves that double the cell, at the zone-boundary point q = (1, 0, 0), is 60 cm⁻¹, moving the atoms mostly along c, with 50% of its kinetic energy on F (22% on F2 and 16% on F3) and 42% on Mn. A mode can be low because its atoms are heavy, so these shares needn't show which atom is held most loosely.", "At 300 K its phonons are strongly damped. Heat then also shifts their frequencies, which is left out, and can change the value by a third or more.", "A separate calculation of its harmonic spectrum, by frozen waves, found no imaginary mode at its own wavevectors."]}, "run_times": {"this_property": ["Drawing of randomly displaced supercells: 3 s on 4 vCPUs (AMD EPYC).", "r²SCAN+U single point, 50 runs (spin-polarised): from 20 s (96 atoms, 4 k-points) to 85 s (160 atoms, 6 k-points) on 16 vCPUs (AMD EPYC), summing to 34 min.", "PBEsol+U single point, 3 runs (32 atoms, spin-polarised): from 8 s (30 k-points) to 21 s (120 k-points) on 16 vCPUs (AMD EPYC), summing to 38 s.", "PBEsol+U search for the lowest filling of the orbitals (32 atoms, 8 k-points, spin-polarised, light settings): 10 s on 4 vCPUs (AMD EPYC).", "PBEsol+U relaxation (32 atoms, 30 k-points, spin-polarised, 6 steps): 15 s on 16 vCPUs (AMD EPYC).", "PBEsol+U single point with band energies, 2 runs (32 atoms, 120 k-points, spin-polarised): 26 s (bands at 53 k-points) and 31 s (bands at 114 k-points) on 16 vCPUs (AMD EPYC).", "PBEsol+U DFPT permittivity and Born charges with their ground state (32 atoms, 60 k-points, further k-points of its own for the field's response, spin-polarised): 50 s on 16 vCPUs (AMD EPYC).", "phono3py and FourPhonon, phonon Boltzmann transport with three-phonon scattering and randomly sampled four-phonon processes, after a fit of force constants to given forces (16 atoms, 450 three-phonon q-points): 5.5 min on 16 vCPUs (Intel Xeon).", "Together these used 11 vCPU-hours."]}}